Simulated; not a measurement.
{"formula": "Ti2IrPd2PtAl2", "space_group": "P-4m2", "property": "Mössbauer parameters", "of": {"nucleus": "193Ir"}, "method": {"name": "r²SCAN", "program": "dft", "known_error": "These runs use's own PAW data, which differ from the ground state's."}, "notes": ["Spin–orbit coupling is left out, which can move the gradients at and beside Ir and Pt. In our tests it moved some heavy elements' by next to nothing, and Bi's in Bi₂Se₃ by over half."], "caution": "Some of these results are doubtful; see the notes after them.", "structure": {"cell": {"a": 4.405, "c": 6.107}, "sites": [["Ti", "2g", 0, 0.5, 0.2455], ["Ir", "1a", 0, 0, 0], ["Pd", "1b", 0.5, 0.5, 0], ["Pd", "1d", 0, 0, 0.5], ["Pt", "1c", 0.5, 0.5, 0.5], ["Al", "2g", 0, 0.5, 0.7503]], "relaxed_in": "r²SCAN", "starting_structure": "a calculated one from the Open Quantum Materials Database"}, "values": {"sites": {"Ir": {"isomer_shift_mm_per_s": 1.15, "quadrupole_splitting_mm_per_s": 0.01}}}, "ground_state": {"method": "r²SCAN", "program": "dft", "energy_above_hull_meV_per_atom": 38, "magnetic_order": "none"}, "notes_on_the_results": {"notes": ["The parameters are for atoms at rest. Velocities are for the γ ray of 73 keV. The splitting has the sign of eQVzz, for the ground level's tabulated quadrupole moment Q of +751 mb (Stone, IAEA, INDC(NDS)-0833, 2021).", "At Ir, a coarser mesh of k-points changes the quadrupole splitting by 0.01 mm/s.", "So its gradient, in 10²¹ V/m², isn't given as a value: Vzz = +0.051 along c and η = 0.", "By Löwdin's projections in the DFT code, Ir's d orbitals hold 8.07 electrons, and dxy + dx²−y² − (dxz + dyz)/2 − dz² is +0.01, with z along the axis of Vzz. These counts move charge from anions to cations, so they compare only between sites with like neighbours, and to about 0.03 electron. A positive imbalance makes Vzz more positive, but uneven p orbitals, which aren't counted, often outweigh it.", "The isomer shift is against Ir metal, from the density at the nucleus by a straight line that is fitted to the measured shifts of 7 sites. So few sites make the known error itself unsure, and five of them are complex ions, which we calculated in salts of our own choice."]}, "run_times": {"this_property": ["r²SCAN single point with electric field gradients (8 atoms, 3,380 k-points): 94 s on 4 vCPUs (Intel Xeon).", "r²SCAN single point with electric field gradients on a coarser k-mesh as a check (8 atoms, 1,600 k-points): 38 s on 4 vCPUs (Intel Xeon).", "r²SCAN single point (8 atoms, 720 k-points): 34 s on 4 vCPUs (AMD EPYC).", "Together these used 11 vCPU-minutes."]}}